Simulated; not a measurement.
{"formula": "Ti6Ga2O", "space_group": "Fm-3m", "property": "surface energy and band edges", "of": {"face": "(1 1 0)", "termination": "2 Ti, with Ti2Ga2O at 1.38 Å beneath it as cut"}, "method": {"name": "r²SCAN on a slab, with HSE06 for the band edges that are marked so", "program": "dft", "known_error": "In our tests on ten faces, ionisation energies were on average 0.4 eV off in HSE06 and 0.8 in r²SCAN, and up to 1.1 and 1.7 too low (MgO), and seven faces' affinities 0.3 and 0.4 eV off on average, and up to 0.9 and 1.2; the surface energy is untested."}, "notes": ["The band edges given are the crystal's own.", "The surface stress is rough: in our test on one face of a metal, it went from 0.8 to 1.9 N/m with the mesh and the thickness.", "The cut parts a slightly buckled plane of atoms, and a face that ends in the whole plane can have very different values.", "The cut breaks 25.9 Ti–Ga (2.86 Å), 25.9 Ti–Ti (2.97 Å) and 8.6 Ti–O (2.10 Å) bonds per nm², for the two new faces together.", "The slab is bare and stoichiometric. A learned potential (PET-OMat) chose its cut and starting positions, from which r²SCAN relaxed it, with its middle held. A reconstruction may have been missed.", "The remaining notes are on the crystal's structure and ground state.", "In an intermetallic compound, boride, carbide or silicide of a transition metal, the gap in r²SCAN can be too wide as well as too narrow."], "caution": "Some of these results are doubtful; see the notes after them.", "values": {"surface_energy_J_per_m2": 2.19, "ionisation_energy_eV": 3.7, "electron_affinity_eV": 3.57, "ionisation_energy_hse06_eV": 3.82, "electron_affinity_hse06_eV": 3.51, "work_function_eV": 3.5, "gap_at_face_eV": 0.0, "tensile_surface_stress_averaged_over_directions_N_per_m": 1.0, "outer_atoms_move_out_from_slab_middle_A": {"Ti": -0.17}}, "structure": {"cell": {"a": 8.091}, "sites": [["Ti", "24e", 0.2597, 0, 0], ["Ga", "8c", 0.25, 0.25, 0.25], ["O", "4a", 0, 0, 0]], "relaxed_in": "r²SCAN", "starting_structure": "a calculated one from the Alexandria database", "slab": {"atoms": 54, "thickness_A": 17.2, "surface_cell": {"a": 5.72, "b": 8.09, "gamma": 90.0}}}, "ground_state": {"method": "r²SCAN", "program": "dft", "energy_above_hull_meV_per_atom": 27, "magnetic_order": "none"}, "notes_on_the_results": {"notes": ["The face has states of its own at the Fermi level. Moments or a larger reconstruction could open a gap and lower the energy.", "HSE06 was run on a mesh that is coarse for a slab with no gap, so its band edges are less sure."]}, "run_times": {"this_property": ["The learned potential PET-OMat, first guess at the structure, which DFT may not use (9 atoms): 11 s on 4 vCPUs (AMD EPYC).", "The learned potential PET-OMat, screening and relaxations of candidate slabs, 3 runs (at most 128 atoms): from 29 s (1 face) to 1.7 min (7 faces) on 16 vCPUs (Intel Xeon), summing to 2.7 min.", "r²SCAN single point, 12 runs: from 9 s (9 atoms, 200 k-points) to 14 min (45 atoms, 100 k-points, cell with vacuum) on 4 vCPUs, summing to 30 min.", "r²SCAN single point, 3 runs (cell with vacuum): from 57 s (45 atoms, 100 k-points) to 88 s (54 atoms, 70 k-points) on 16 vCPUs (AMD EPYC), summing to 3.5 min.", "r²SCAN single point (90 atoms, 60 k-points, cell with vacuum): 8 s on one H100 GPU.", "r²SCAN single point, 4 runs: from 96 s (27 atoms, 100 k-points, cell with vacuum) to 7.7 min (18 atoms, 840 k-points) on 4 vCPUs (Intel Xeon), summing to 15 min.", "r²SCAN single point, 2 runs (cell with vacuum): 31 s (36 atoms, 70 k-points) and 2.8 min (54 atoms, 60 k-points) on 16 vCPUs (AMD EPYC).", "r²SCAN relaxation in a fixed cell, 2 runs (cell with vacuum): 29 s (27 atoms, 16 k-points, 5 steps) and 3.0 min (36 atoms, 12 k-points, 6 steps) on 4 vCPUs.", "r²SCAN relaxation in a fixed cell, 3 runs (cell with vacuum): from 14 s (27 atoms, 49 k-points, 5 steps) to 1.8 min (54 atoms, 28 k-points, 4 steps) on 16 vCPUs, summing to 2.4 min.", "r²SCAN relaxation in a fixed cell (54 atoms, 12 k-points, cell with vacuum, 6 steps): 4 s on one H100 GPU.", "r²SCAN relaxation in a fixed cell, 4 runs (cell with vacuum): from 44 s (45 atoms, 49 k-points, 4 steps) to 3.2 min (90 atoms, 28 k-points, 2 steps) on 16 vCPUs, summing to 5.9 min.", "r²SCAN relaxation in a fixed cell, 2 runs (27 atoms, cell with vacuum, 5 steps): 40 s (16 k-points) and 66 s (49 k-points) on 4 vCPUs (Intel Xeon 6975P-C).", "HSE06 single point with band energies (9 atoms, 5×5×5 k-mesh, bands at 4 k-points): 15 s on 16 vCPUs (AMD EPYC).", "HSE06 single point (9 atoms, 5×5×5 k-mesh): 11 s on 16 vCPUs (AMD EPYC).", "HSE06 single point with band energies, 3 runs (9 atoms, 5×5×5 k-mesh): from 14 s (bands at 10 k-points) to 29 s (bands at 11 k-points) on 16 vCPUs, summing to 63 s.", "r²SCAN single point with band energies (9 atoms, 5×5×5 k-mesh, bands at 1 k-point): 3 s on 4 vCPUs (AMD EPYC 9R45).", "HSE06 single point, 4 runs (cell with vacuum): from 93 s (27 atoms, 16 k-points) to 4.7 min (54 atoms, 12 k-points) on 16 vCPUs, summing to 10 min.", "Together these used 11 vCPU-hours and 12 s of an H100.", "These runs were for 4 cuts of its faces together."]}}